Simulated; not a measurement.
{"property": "formation energy and charge levels of a defect in a 2D semiconductor or insulator", "host": "monolayer GaS (GaSe type)", "formula": "GaS", "defect": "the atoms of NH on a site of S", "symbol": "NH_S", "series": ["Groups on a site of S, in monolayer GaS, with what is put in changing", "Monolayers with NH on the site of an anion, with the host changing"], "method": "Plane-wave PAW DFT in our DFT code, on a free-standing monolayer that repeats only in its plane, with no symmetry and no vibrations. r²SCAN+rVV10 made 82 rough relaxations in a cell of 48 sites at one k-point, from different sites, remade bonds, random moves and net spins, and from the lowest neutral shapes among 120 relaxations in a learned potential. The search had no starts from the learned potential PET-MAD. In 3,051 other cases its starts gave a neutral form over 0.1 eV (4% of a typical gap) below the other first starts' in 1.0%, and such a form of another defect in 2.4%. That test covered only neutral states. r²SCAN+rVV10 relaxed the lowest few at each charge in the main cell of 144 sites at Γ, and HSE06, which has no dispersion here, relaxed the lowest few of those, and each charge's shape at the next. r²SCAN+rVV10 also tried HSE06's lowest. rev-vdW-DF2 relaxed only r²SCAN+rVV10's lowest, or failing that HSE06's. Each of these three functionals has its own lattice, which is held. Forces were brought under 0.025 eV/Å. The charges from −2 to +2 were tried. The screened hybrid is a single point on HSE06's structure. It is r²SCAN with a share of exact exchange that follows the sheet's calculated screening, from 15% at short range to 100% at long range. Spin–orbit coupling is only in the values that name it, which are single points with any moment along the normal. Each listed charge's lowest state in the main cell was tested by our DFT code's search for lower electronic states. A charged cell is corrected to a lone defect by our own form of the dielectric-slab correction (after Komsa and others, Phys. Rev. X 4, 031044), with r²SCAN+rVV10's static polarisabilities and the far atoms' potentials.", "lab_check_and_known_error": "This kind missed its lab check for levels, sites and ionisation energies, and passed it for the type of doping. The levels were measured by tunnelling in Mo and W dichalcogenides on substrates, while these sheets are free, and are themselves uncertain by 0.1 to 0.35 eV. With spin–orbit shifts added, HSE06's one-electron levels missed 21 measured depths by 0.30 eV on average (14% of the gap, against a mark of 10%), mostly by being shallower, and ordered 87% of clearly different pairs rightly. Its charge transition levels missed 12 by 0.29 eV (15%), the screened hybrid's by 0.27 (14%), and both ordered only 55% rightly. HSE06 had the measured type of doping in 24 of 26 cases, and the site, shape or spin in 10 of 14, some of them measured on thicker crystals, and two hosts' ionisation energies missed by 3% on average. Before doubtful measurements were set aside those were 25 of 29, 10 of 15 and, for three hosts, 6%. No formation energy was checked against a measurement. In r²SCAN+rVV10, and mostly in Mo and W dichalcogenides, a cell about twice as large moved formation energies and levels by 0.02 eV on average (under 1% of the mean energy or gap), though a shallow carrier's can move by 0.2. In that functional VASP repeated 49 formation energies to 0.02 eV on average (0.7% of their mean size), and 99 levels to under 0.01 eV (0.3% of the gap). In 59 cases from across this kind, a search with three times the starts found an HSE06 state that was over 0.1 eV lower (4% of a typical gap) at 10 of 195 charges, by up to 0.85 eV, though at none in a Mo or W dichalcogenide.", "definitions": "A defect counts as named while its guests stay near their sites and no other atom leaves its own by most of a bond. Other defects of the same atoms, such as swaps, weren't searched in full. Charge transition levels are thermodynamic, between the lowest shapes and spins found at each charge, and include the weakly screened energy of charging a sheet in vacuum. Of the band gaps, only the screened hybrid's and G₀W₀'s have that energy too, so a level just beyond another method's edge (a negative depth) can be inside a free sheet's gap. The screened hybrid's depths can be a few tenths of an eV too large, as its gap is mostly wider than G₀W₀'s and lacks spin–orbit coupling. A substrate or a dielectric would narrow the gap, and make donors and acceptors shallower. A carrier spreads over the cell if its mean weight on the outer half of the atoms is over 60% of that on all. A charge that is only such a carrier isn't counted, and a method that doesn't hold a charge has no value for its levels. A defect that is positive at mid-gap acts as a donor, and one that is negative as an acceptor, while a neutral one may still be a deep trap. There two charges are given where a level lies within 0.1 eV, and a neutral defect's spread carrier counts as given up. The screening length is 2π times the in-plane polarisability. One-electron levels are Kohn–Sham eigenvalues above that method's valence band, aligned by the far atoms with no charge correction. They're among the ten bands on either side of the last filled one, less those that spread over the cell. Without spin or spin–orbit coupling each holds two electrons. HSE06's solid reservoirs have r²SCAN+rVV10's cells, which are scaled to its own minimum unless they hold layers, chains or molecules. In a limit that is rich in one of the host's elements, the monolayer sets the other's, and no further compound is considered. A method in which the monolayer is unstable against its elements has no such limits. Heights count from the bent sheet, and nearest atoms are in Å from the defect's middle, with z along the normal. Moments are Hirshfeld's. A small v is a vacancy.", "notes": ["NH_S(-2) fits the model of its charge poorly, so its correction is less sure.", "NH_S(-2) ended with another shape in rev-vdW-DF2 than it started with.", "In r²SCAN+rVV10 the level to the charge +2 lies well inside the valence band, and isn't listed.", "At the charge +1, r²SCAN+rVV10 didn't hold a further hole at the defect.", "At the charge -1, HSE06 didn't hold a further electron at the defect."], "host_values": {"lattice_constants_Å": {"HSE06": [3.598], "r²SCAN+rVV10": [3.577], "rev-vdW-DF2": [3.61]}, "bonds_in_HSE06_Å": {"Ga–S": [2.33], "Ga–Ga": [2.46]}, "band_gap_eV": {"HSE06": 3.24, "screened hybrid": 4.29, "r²SCAN+rVV10": 2.81, "rev-vdW-DF2": 2.43, "r²SCAN+rVV10 with spin–orbit coupling": 2.8, "G₀W₀ from r²SCAN, on HSE06's structure": 4.25}, "valence_band_from_the_vacuum_eV": {"HSE06": -6.78, "screened hybrid": -7.34, "r²SCAN+rVV10": -6.49, "rev-vdW-DF2": -6.45, "r²SCAN+rVV10 with spin–orbit coupling": -6.49}, "static_screening_length_in_r²SCAN+rVV10_Å": 32.8, "carriers_trapped_by_the_perfect_sheet": {"about": "In the same cells and methods, the sheet with no defect was searched for a pair of holes or of electrons that traps itself, from joined atoms and broken bonds, and in HSE06 for a single carrier, from a few distortions. A positive depth means that they are lower trapped than in the band, and a negative one that the state is metastable. No barrier to trapping was calculated, and none of this was checked against a measurement.", "states": [{"carriers": "two electrons", "structure_in_HSE06": "Of the host's atoms, these have drawn together: Ga–Ga from 4.36 to 2.71 Å. Of the host's atoms, these have drawn apart: Ga–S from 2.33 to 3.26 Å and Ga–S from 2.33 to 3.27 Å.", "transition": "(0/-2)", "below_the_conduction_band_eV": {"HSE06": -0.64, "screened hybrid": -0.13, "r²SCAN+rVV10": -0.77}}, {"carriers": "a hole", "structure_in_HSE06": "No bond is made or broken. The largest moment is 0.12 μB, on Ga.", "transition": "(+1/0)", "above_the_valence_band_eV": {"HSE06": -0.27, "screened hybrid": 0.25}}, {"carriers": "two holes", "structure_in_HSE06": "Of the host's atoms, these have drawn apart: Ga–Ga from 2.46 to 4.32 Å.", "transition": "(+2/0)", "above_the_valence_band_eV": {"HSE06": -0.43, "screened hybrid": 0.01, "r²SCAN+rVV10": -0.83}}]}, "formation_energy_eV_per_formula_unit": {"HSE06": -1.55, "r²SCAN+rVV10": -1.46, "rev-vdW-DF2": -1.28}}, "formation_energy_when_neutral_eV": {"from N₂ gas, H₂ gas and α-S": {"HSE06": 0.42, "r²SCAN+rVV10": 0.22, "rev-vdW-DF2": 0.29}, "on the two limits": "They are lower bounds, since a guest's own compounds with the host's elements may form first, which can raise them by several eV.", "Ga-rich, with N from N₂ gas and H from H₂ gas": {"HSE06": -1.12, "r²SCAN+rVV10": -1.25, "rev-vdW-DF2": -0.99}, "S-rich, with N from N₂ gas and H from H₂ gas": {"HSE06": 0.42, "r²SCAN+rVV10": 0.22, "rev-vdW-DF2": 0.29}}, "charge_with_the_Fermi_level_at_mid_gap": {"HSE06": "0", "screened hybrid": "0", "r²SCAN+rVV10": "0", "rev-vdW-DF2": "0"}, "charges_stable_within_the_gap": {"HSE06": [0], "screened hybrid": [0]}, "charge_transition_levels": [{"transition": "(0/-2)", "from_the_vacuum_eV": {"HSE06": -2.89, "screened hybrid": -2.91, "r²SCAN+rVV10": -2.93, "rev-vdW-DF2": -3.31, "r²SCAN+rVV10 with spin–orbit coupling": -2.93}, "above_the_valence_band_eV": {"HSE06": 3.89, "screened hybrid": 4.43, "r²SCAN+rVV10": 3.56, "rev-vdW-DF2": 3.14, "r²SCAN+rVV10 with spin–orbit coupling": 3.56}, "below_the_conduction_band_eV": {"HSE06": -0.65, "screened hybrid": -0.14, "r²SCAN+rVV10": -0.76, "rev-vdW-DF2": -0.71, "r²SCAN+rVV10 with spin–orbit coupling": -0.76}, "notes_on_the_results": {"caution": ["In HSE06 and the screened hybrid the perfect sheet's own level for trapped electrons is deeper than this one or within 0.2 eV of it, so in this step the defect holds them little better, if at all."]}}], "agreement_of_the_methods": "HSE06, r²SCAN+rVV10 and rev-vdW-DF2 agree on the sign of the formation energy from the elements, and span 0.20 eV, or 48% of the largest. HSE06, screened hybrid, r²SCAN+rVV10 and rev-vdW-DF2 agree on its charge at mid-gap. From the vacuum, the 4 functionals' (0/-2) levels span 0.42 eV, or 13% of HSE06's gap.", "states": [{"charge": 0, "method": "HSE06", "net_spin_μB": 0, "structure": "One N lies 0.44 Å inwards from a site of S, with 1 H at 1.02 Å and 3 Ga at 2.00 Å. One H lies 0.58 Å outwards from a site of S, with 1 N at 1.02 Å.", "Bader_charges_e": ["N -1.46", "H +0.39"], "one_electron_levels_in_the_gap_eV": {"HSE06": ["0.01 (×2): filled, 64% on S, 35% on Ga"], "r²SCAN+rVV10 with spin–orbit coupling": ["0.01 (×2): filled"]}, "nearest_atoms": ["N 0.00 0.00 1.79", "H 0.00 0.00 2.81", "Ga 1.64 0.95 1.15", "Ga 0.00 -1.89 1.15", "Ga -1.64 0.95 1.14", "S -1.75 3.03 2.23", "S 1.75 -3.04 2.24", "S 3.51 0.00 2.24", "S -3.50 0.00 2.23", "S 1.76 3.03 2.23", "S -1.75 -3.04 2.24"]}, {"charge": -2, "method": "HSE06", "net_spin_μB": 0, "structure": "One Ga lies 0.38 Å inwards and 1.01 Å sideways from a site of Ga, with 2 S at 2.42 Å and 3 Ga at 2.42, 2.74 and 2.79 Å. From it, that site's other neighbours are 1 S at 3.46 Å. One N lies 0.42 Å inwards from a site of S, with 1 H at 1.02 Å and 3 Ga at 1.98 (×2) and 2.05 Å. One H lies 0.60 Å outwards from a site of S, with 1 N at 1.02 Å. Those two sites are 6.54 Å apart.", "Bader_charges_e": ["Ga +0.44", "N -1.45", "H +0.37"], "one_electron_levels_in_the_gap_eV": {"HSE06": ["0.04: filled, 64% on S, 36% on Ga", "0.09: filled, 64% on S, 36% on Ga", "0.13: filled, 64% on S, 36% on Ga", "0.28: filled, 69% on S, 31% on Ga", "2.23: filled, 62% on Ga, 36% on S"], "r²SCAN+rVV10 with spin–orbit coupling": ["0.04 (×2): filled", "0.09 (×2): filled", "0.12 (×2): filled", "0.31 (×2): filled", "2.06 (×2): filled"]}, "charge_correction_eV": 3.04, "nearest_atoms": ["Ga -1.78 1.32 -0.92", "N 1.80 -1.83 1.78", "H 1.80 -1.83 2.80", "Ga 1.78 -3.70 1.12", "Ga 3.41 -0.88 1.12", "Ga 0.14 -0.84 1.10", "S 0.06 1.28 -2.47", "S -1.82 4.46 -2.39", "S -3.68 1.27 -2.42", "Ga -1.76 2.44 1.24", "Ga -0.06 -0.76 -1.34", "Ga -3.56 -0.78 -1.33", "Ga -3.50 -0.72 1.11", "S 0.06 1.19 2.27", "Ga -0.13 5.39 -1.27", "Ga -3.50 5.40 -1.26", "S 3.53 -4.85 2.23", "S 3.55 1.21 2.21", "S 0.03 -4.85 2.21", "S -1.72 -1.82 2.17", "S 5.29 -1.82 2.22", "Ga -5.36 2.31 -1.27", "Ga 1.73 2.31 -1.30", "S -1.82 -1.90 -2.43"], "next_states_found": [{"higher_by_eV": {"HSE06": 0.0}, "net_spin_μB": 0, "structure": "One N lies 0.41 Å inwards and 0.12 Å sideways from a site of S, with 1 H at 1.02 Å and 3 Ga at 1.95 and 2.01 (×2) Å. One H lies 0.61 Å outwards and 0.11 Å sideways from a site of S, with 1 N at 1.02 Å. Around a taken site of S, Ga–Ga has closed from 3.60 to 2.96 Å. Of the host's atoms, these have drawn together: Ga–Ga from 3.60 to 2.67 Å and Ga–Ga from 3.60 to 2.69 Å. Of the host's atoms, these have drawn apart: Ga–S from 2.33 to 3.32 Å."}]}], "lowest_neutral_shapes_of_the_search": [{"method": "r²SCAN+rVV10, roughly, in the small cell", "above_the_lowest_eV": 0.0, "net_spin_μB": 0, "structure": "One N lies 0.43 Å inwards from a site of S, with 1 H at 1.02 Å and 3 Ga at 2.00 Å. One H lies 0.59 Å outwards from a site of S, with 1 N at 1.02 Å."}, {"method": "r²SCAN+rVV10, roughly, in the small cell", "above_the_lowest_eV": 1.05, "net_spin_μB": 0, "structure": "One N lies 0.91 Å inwards from a site of S, with 1 H at 1.03 Å and 3 Ga at 2.02 Å. One H lies 1.94 Å inwards from a site of S, with 1 N at 1.03 Å."}, {"method": "r²SCAN+rVV10, roughly, in the small cell", "above_the_lowest_eV": 2.44, "net_spin_μB": 0, "structure": "One Ga lies 1.15 Å outwards and 0.35 Å sideways from a site of Ga, with 1 H at 1.54 Å, 1 N at 1.94 Å and 2 S at 2.36 Å. From it, that site's other neighbours are 1 Ga at 3.27 Å. One N lies 1.37 Å inwards and 0.51 Å sideways from a site of S, with 4 Ga at 1.94, 2.01 and 2.08 (×2) Å. One H lies 1.49 Å outwards and 1.01 Å sideways from a site of S, with 1 Ga at 1.54 Å. Those two sites are 2.33 Å apart. The sheet bends by 0.2 Å across the cell."}], "run_times": ["r²SCAN+rVV10 single point in our DFT code (48 atoms): 14 s on 4 vCPUs (AMD EPYC).", "r²SCAN+rVV10 rough relaxations of the search, up to eight in turn, in our DFT code, 14 runs (49 atoms): 114 to 967 s each on 4 vCPUs (AMD EPYC 9755).", "relaxations with a learned potential, and not DFT (49 atoms): 3 s on one shared H100.", "r²SCAN+rVV10 single point in our DFT code, 4 runs (144 to 145 atoms): 40 to 101 s each on 16 vCPUs (AMD EPYC, Intel Xeon 6975P-C).", "r²SCAN+rVV10 relaxation in our DFT code, 11 runs (145 atoms): 155 to 675 s each on 16 vCPUs (AMD EPYC 9755).", "HSE06 single point in our DFT code (144 atoms): 17 s on one H200.", "HSE06 relaxation in our DFT code, 5 runs (145 atoms): 14 to 47 s each on one H100.", "HSE06 search for a lower electronic state in our DFT code, 3 runs (145 atoms): 57 to 62 s each on one H100.", "r²SCAN+rVV10 search for a lower electronic state in our DFT code, 3 runs (145 atoms): 291 to 426 s each on 16 vCPUs (AMD EPYC 9755).", "screened hybrid single point in our DFT code (144 atoms): 36 s on one H200.", "screened hybrid single point with a search for a lower electronic state in our DFT code, 2 runs (145 atoms): 63 to 83 s each on one H100.", "rev-vdW-DF2 single point in our DFT code (144 atoms): 67 s on 16 vCPUs (AMD EPYC).", "rev-vdW-DF2 relaxation with a search for a lower electronic state in our DFT code, 2 runs (145 atoms): 155 to 479 s each on 16 vCPUs (AMD EPYC 9755).", "r²SCAN+rVV10 spin–orbit single point in our DFT code (144 atoms): 14 s on one H200.", "r²SCAN+rVV10 spin–orbit single point with a search for a lower electronic state in our DFT code, 2 runs (145 atoms): 15 s each on one H100."]}